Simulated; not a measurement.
{"formula": "SrScCu10", "space_group": "Pmmm", "property": "plasma frequency and Fermi velocity", "method": {"name": "r²SCAN", "program": "The DFT code and BoltzTraP2 26.3.1", "known_error": "In our tests on 28 metals, its plasma frequencies missed the measured ones by 13% in the median and were mostly too high, most of all in the magnets Fe and FeSn, at 1.7 and 2.6 times the measured."}, "notes": ["BoltzTraP2 interpolated the bands from 9570 irreducible k-points. The sums over the Fermi surface are at 300 K, without spin–orbit coupling. The plasma frequency is Drude's, unscreened. All electrons are taken to have one mean free path λ, which isn't calculated. Correlations that make electrons heavier are left out."], "values": {"plasma_frequency_eV": 5.1, "rms_fermi_velocity_1e5_m_per_s": 5.31, "resistivity_times_mean_free_path_1e-16_ohm_m2": 11.3, "lowest_plasma_frequency_eV": 3.69, "highest_plasma_frequency_eV": 6.8, "resistivity_times_mean_free_path_along_best_axis_1e-16_ohm_m2": 7.11, "resistivity_times_mean_free_path_along_worst_axis_1e-16_ohm_m2": 17.6}, "structure": {"cell": {"a": 4.021, "b": 5.011, "c": 8.723}, "sites": [["Sr", "1a", 0, 0, 0], ["Sc", "1g", 0, 0.5, 0.5], ["Cu", "1d", 0.5, 0, 0.5], ["Cu", "1f", 0.5, 0.5, 0], ["Cu", "2q", 0, 0, 0.3449], ["Cu", "2r", 0, 0.5, 0.1843], ["Cu", "4v", 0.5, 0.2574, 0.2633]], "relaxed_in": "r²SCAN", "starting_structure": "a calculated one from the Alexandria database"}, "ground_state": {"method": "r²SCAN", "program": "dft", "energy_above_hull_meV_per_atom": 24, "magnetic_order": "none"}, "notes_on_the_results": {"notes": ["The plasma frequency is 6.80 eV along a, 4.25 along c and 3.69 along b, with a root mean square of 5.10. On their own k-mesh, these sums have 0.52 states per eV and atom at the Fermi level.", "The resistivity times λ is 7.11 × 10⁻¹⁶ Ω m² along a, 14.8 along c and 17.6 along b, with a harmonic mean of 11.3."]}, "run_times": {"this_property": ["r²SCAN single point with band energies, 29 runs (12 atoms, 252 k-points): from 13 s (bands at 90 k-points) to 34 s (bands at 320 k-points) on 16 vCPUs (AMD EPYC), summing to 13 min.", "BoltzTraP2, band interpolation and Boltzmann transport, 4 runs (12 atoms, 8 bands): from 6 s (90 irreducible k-points) to 14 s (1,350 irreducible k-points) on 4 vCPUs (AMD EPYC), summing to 35 s.", "BoltzTraP2, band interpolation and Boltzmann transport, 2 runs (12 atoms, 8 bands): 53 s (3,536 irreducible k-points) and 5.9 min (9,570 irreducible k-points) on 32 vCPUs (AMD EPYC).", "Together these used 7.1 vCPU-hours."]}}